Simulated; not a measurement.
{"formula": "CsBe2MoF8", "space_group": "R-3", "property": "refractive index and optical absorption", "method": {"name": "r²SCAN+U by independent particles, moved to HSE06's gap, without excitons, local fields, phonons or spin–orbit coupling", "program": "dft", "known_error": "We have no test on magnets, and in our tests on 54 other crystals with direct gaps over 1.2 eV, it missed the refractive index measured below the gap by 3% on average."}, "notes": ["In a magnet one shift for all transitions is crude, and those within an ion's own shell, which colour many such crystals, are missing.", "The onsets share the error of HSE06's gap. In our one test on a magnet of a 4d or 5d metal HSE06's gap was about 2 eV wider than the measured one, and in 44 magnetic insulators of 3d metals it missed by 0.7 eV on average.", "Coordinates of k are in the reciprocal axes of the conventional cell.", "The remaining notes are on the crystal's structure and ground state.", "The gap in r²SCAN+U may be too narrow, but a U on Mo or W can also open a gap in a crystal that is really a metal.", "r²SCAN+U can choose the wrong magnetic order, or give one to a crystal that really has none."], "caution": "The crystal's structure or ground state is in some doubt; see the notes after the results.", "structure": {"cell": {"a": 4.957, "c": 26.008}, "sites": [["Cs", "3a", 0, 0, 0], ["Be", "6c", 0, 0, 0.2361], ["Mo", "3b", 0, 0, 0.5], ["F", "6c", 0, 0, 0.2931], ["F", "18f", 0.0255, 0.3851, 0.8805]], "relaxed_in": "r²SCAN+U (U = 2.7 eV on Mo)", "starting_structure": "a calculated one from the Alexandria database"}, "values": {"refractive_index_at_long_wavelengths": 1.47, "electronic_permittivity": 2.15, "refractive_index_at_589_nm": 1.48, "refractive_index_at_589_nm_by_polarisation": {"across c": 1.47, "along c": 1.48}, "birefringence_at_long_wavelengths": 0.003, "birefringence_at_589_nm": 0.003, "abbe_number": 74, "onset_of_direct_absorption_at_1_per_μm_eV": 7.24, "onset_above_band_gap_eV": 2.55, "onset_of_direct_absorption_at_10_per_μm_eV": 7.42, "direct_absorption_at_589_nm_per_μm": 0, "efficiency_of_an_ideal_solar_cell_0.5_μm_thick_by_direct_absorption_percent": 0.0}, "ground_state": {"method": "r²SCAN+U", "program": "dft", "energy_above_hull_meV_per_atom": 3, "magnetic_order": "ferromagnetic", "kind_of_order_is_decided_in_this_method": false}, "notes_on_the_results": {"notes": ["Every transition is moved up by 0.02 eV, which makes the least direct gap 5.36 eV, as in HSE06. The band gap in HSE06 is 4.68 eV, and without a phonon or the flip of a spin nothing is absorbed between the two.", "The transition across r²SCAN+U's least direct gap, at a point near k = (0.36, −0.18, 1.27), is forbidden or nearly so: its Kane energy 2|p|²/m is under 0.01 eV. No transition at that point up to 3.0 eV higher has a mean Kane energy of 1 eV.", "Direct absorption that is under 1 per μm, but can still matter in a thick piece, begins at the least direct gap of 5.36 eV.", "The polarisations' onsets lie close together: their spread, from where one reaches 1 per μm to where all do, is 0.02 eV.", "Up to 12 eV, the mean ε₂, smoothed by 0.1 eV, has 6 peaks, of which the lowest in energy and the most prominent are 0.36 at 7.5 eV, 1.7 at 8.8 eV, 1.5 at 9.8 eV and 1.7 at 11.3 eV.", "The remaining notes are on the crystal's structure and ground state.", "The magnetic order is undecided, since the lowest states are too close to rank with confidence."]}, "run_times": {"this_property": ["HSE06 single point with band energies (12 atoms, 32 k-points, bands at 2 k-points, spin-polarised): 40 s on 16 vCPUs (Intel Xeon).", "PBEsol+U single point (12 atoms, 16 k-points, spin-polarised): 5 s on 4 vCPUs (Intel Xeon).", "HSE06 single point (12 atoms, 32 k-points, spin-polarised): 12 s on 16 vCPUs (AMD EPYC).", "r²SCAN+U single point with independent-particle optics (12 atoms, 256 k-points, 87 bands, k·p interpolation between the k-points, spin-polarised): 15 s on 16 vCPUs (AMD EPYC).", "r²SCAN+U single point with independent-particle optics (12 atoms, 256 k-points, 1 k-point for the optics, 30 empty bands, spin-polarised): 12 s on 16 vCPUs (AMD EPYC).", "Together these used 21 vCPU-minutes."]}}